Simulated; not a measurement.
{"material": "Al(001) on Nb-ended NbB₂(0001) (aluminium diboride structure)", "family": "metal films on borides", "design": {"metal": "Al(001)", "substrate": "NbB2(0001):Nb"}, "interface": "Al(001) on Nb-ended NbB₂(0001) (aluminium diboride structure)", "metal_structure": "fcc", "model": "A clean film on a clean face, at 0 K. It is strained to a common cell with at least six of its atoms to a layer, and never to a smaller one or a multiple of that, even where the two lattices match, so it usually meets the face at many different sites. The work of adhesion is the work to part them, or twice the metal's surface energy if that is less. The contact angle follows from it by the Young–Dupré equation.", "method": "r²SCAN+rVV10 with PAW at 450 eV, in the DFT code. The learned potential PET-MAD searched for the face's reconstruction and the film's placing, and DFT relaxed the lowest that it found, with the ceramic's lower half held and the film's outer layers rigid. There is no dipole correction. Each material's crystal and surface energy, and an insulator's band edges, were calculated once beforehand, and aren't among this design's timed runs.", "check_against_measurements": {"summary": "The work of adhesion was compared with published wetting, mostly read at second hand (Samsonov 1973, Passerone 2006 and 2007, and others). Nearly all is of liquid drops, whose works were divided by 0.78, the median ratio of the liquids' measured tensions to the calculated surface energies. On 18 pairs, changes were 1.21 J/m² off, against 1.36 for predicting none. All 18 were calculated to wet fully, though 13 were measured at over 90°, perhaps on oxidised faces. Each value is then twice the metal's surface energy, whatever the substrate. With one disputed pair, Cu on TiB₂, the method is no better than predicting no change. The height is unchecked. Those pairs are all on TiB₂, ZrB₂ and HfB₂, so the other borides are unchecked, as are films of Sb, Bi and compounds.", "properties": {"work of adhesion": {"bar": "missed, with an error in a change of 1.21 J/m² where at most 0.45 was allowed, and 55% of signs right where 80% were needed", "least_change_taken_as_resolved": "1.3 J/m²"}}}, "known_limit": "The work to part is the strained film's, while the metal's surface energy is the unstrained one. The contact angle, the cap on the work of adhesion and any interface energy therefore mix the two, and may be biased where the strain changes the film's area by over 5%, as it does in this cell. The size of that bias wasn't calculated.", "work_of_adhesion_J_per_m2": 2.39, "work_to_part_J_per_m2": 4.47, "work_to_part_before_sides_relax_J_per_m2": 4.61, "work_to_part_by_PET_MAD_J_per_m2": 3.97, "given_back_as_sides_relax_J_per_m2": {"film": 0.01, "ceramic": 0.13}, "contact_angle_degrees": 0, "metal_surface_energy_J_per_m2": 1.2, "ceramic_surface_energy_mean_of_both_faces_J_per_m2": 3.32, "first_layer_above_highest_ceramic_atom_angstrom": 2.19, "first_layer_to_nearest_ceramic_atom": {"Al–B": {"least_angstrom": 3.85, "mean_angstrom": 3.88, "film_atoms": 10, "film_atoms_near_the_least": 10, "near_means_within_angstrom": 0.35}, "Al–Nb": {"least_angstrom": 2.68, "mean_angstrom": 2.7, "film_atoms": 10, "film_atoms_near_the_least": 10, "near_means_within_angstrom": 0.35}}, "in_the_top_angstrom_of_a_cell_of_the_bare_face": "1 Nb", "area_angstrom2": 74.9, "film_principal_strains": [-0.0111, -0.0484], "angle_as_laid_between_film_shortest_in_plane_bond_and_face_shortest_repeat_degrees": 0.0, "k_mesh": [5, 2, 1], "structure_relaxed_by_PET_MAD": {"cell_angstrom": [[-0.0, 5.369, 0.0], [-13.949, -2.684, 0.0], [0.0, 0.0, 27.647]], "elements": ["B", "B", "B", "B", "B", "B", "B", "B", "B", "B", "B", "B", "B", "B", "B", "B", "B", "B", "Nb", "Nb", "Nb", "Nb", "Nb", "Nb", "Nb", "Nb", "Nb", "B", "B", "B", "B", "B", "B", "B", "B", "B", "B", "B", "B", "B", "B", "B", "B", "B", "B", "Nb", "Nb", "Nb", "Nb", "Nb", "Nb", "Nb", "Nb", "Nb", "B", "B", "B", "B", "B", "B", "B", "B", "B", "B", "B", "B", "B", "B", "B", "B", "B", "B", "Nb", "Nb", "Nb", "Nb", "Nb", "Nb", "Nb", "Nb", "Nb", "Al", "Al", "Al", "Al", "Al", "Al", "Al", "Al", "Al", "Al", "Al", "Al", "Al", "Al", "Al", "Al", "Al", "Al", "Al", "Al", "Al", "Al", "Al", "Al", "Al", "Al", "Al", "Al", "Al", "Al", "Al", "Al", "Al", "Al", "Al", "Al", "Al", "Al", "Al", "Al"], "positions_angstrom": [[-12.399, 1.789, 5.5], [-9.299, 1.789, 5.5], [-10.849, -0.895, 5.5], [-6.2, 1.789, 5.5], [-7.75, -0.895, 5.5], [-3.1, 1.789, 5.5], [-4.65, 4.474, 5.5], [-0.0, 1.789, 5.5], [-1.55, 4.474, 5.5], [-10.849, 0.894, 5.5], [-7.749, 0.894, 5.5], [-9.299, 3.579, 5.5], [-4.65, 0.894, 5.5], [-6.199, 3.579, 5.5], [-1.55, 0.894, 5.5], [-3.1, 3.579, 5.5], [-12.399, -1.79, 5.5], [0.0, 3.579, 5.5], [-12.399, -0.0, 7.157], [-9.299, -0.0, 7.157], [-10.849, 2.684, 7.157], [-6.199, -0.0, 7.157], [-7.749, 2.684, 7.157], [-3.1, -0.0, 7.157], [-4.65, 2.684, 7.157], [-0.0, 5.368, 7.157], [-1.55, 2.684, 7.157], [-12.399, 1.79, 8.788], [-9.299, 1.79, 8.788], [-10.849, -0.895, 8.788], [-6.199, 1.79, 8.788], [-7.749, -0.895, 8.788], [-3.1, 1.79, 8.788], [-4.65, -0.895, 8.788], [0.0, 1.79, 8.788], [-1.55, 4.474, 8.788], [-10.849, 0.895, 8.788], [-7.749, 0.895, 8.788], [-9.299, -1.79, 8.788], [-4.65, 0.895, 8.788], [-6.199, 3.579, 8.788], [-1.55, 0.895, 8.788], [-3.1, 3.579, 8.788], [-12.399, -1.79, 8.788], [0.0, 3.579, 8.788], [-12.392, 0.002, 10.464], [-9.294, 0.002, 10.46], [-10.853, 2.687, 10.464], [-6.197, 0.002, 10.453], [-7.752, 2.687, 10.46], [-3.1, 0.002, 10.453], [-4.648, 2.687, 10.457], [-0.003, 0.002, 10.46], [-1.544, 2.687, 10.461], [-12.411, 1.794, 12.15], [-9.307, 1.787, 12.153], [-10.836, -0.89, 12.15], [-6.202, 1.783, 12.143], [-7.741, -0.885, 12.142], [-3.097, 1.783, 12.143], [-4.649, -0.882, 12.135], [0.008, 1.787, 12.154], [-1.557, 4.484, 12.143], [-10.836, 0.896, 12.15], [-7.741, 0.89, 12.142], [-9.307, 3.587, 12.153], [-4.649, 0.888, 12.135], [-6.202, 3.591, 12.143], [-1.557, 0.89, 12.143], [-3.096, 3.591, 12.144], [-12.411, -1.789, 12.15], [-13.94, 0.902, 12.154], [-12.35, 0.002, 13.702], [-9.243, 0.002, 13.757], [-10.894, 2.687, 13.7], [-6.174, 0.002, 13.778], [-7.763, 2.687, 13.658], [-3.122, 0.002, 13.778], [-4.649, 2.687, 13.64], [-0.052, 5.371, 13.757], [-1.534, 2.687, 13.659], [-1.839, 6.695, 15.969], [-4.649, 6.696, 15.957], [-7.46, 6.694, 15.968], [-10.246, 6.703, 15.984], [-13.008, 6.718, 15.986], [-1.841, 9.414, 15.972], [-4.648, 9.416, 15.959], [-7.456, 4.044, 15.97], [-10.241, 4.034, 15.986], [-13.004, 4.02, 15.986], [-0.507, 5.372, 18.057], [-3.271, 5.371, 18.034], [-6.026, 5.371, 18.034], [-8.79, 5.372, 18.056], [-11.569, 5.37, 18.068], [-0.423, 8.056, 18.065], [-3.237, 8.055, 18.064], [-6.055, 8.055, 18.063], [-8.87, 8.056, 18.064], [-11.674, 8.055, 18.067], [-1.857, 6.722, 20.152], [-4.646, 6.722, 20.152], [-7.436, 6.722, 20.152], [-10.226, 6.722, 20.152], [-13.016, 6.722, 20.152], [-1.857, 9.406, 20.152], [-4.646, 9.406, 20.152], [-7.436, 4.038, 20.152], [-10.226, 4.038, 20.152], [-13.016, 4.038, 20.152], [-0.462, 5.38, 22.147], [-3.252, 5.38, 22.147], [-6.041, 5.38, 22.147], [-8.831, 5.38, 22.147], [-11.621, 5.38, 22.147], [-0.462, 8.064, 22.147], [-3.252, 8.064, 22.147], [-6.041, 8.064, 22.147], [-8.831, 8.064, 22.147], [-11.621, 8.064, 22.147]]}, "structure_relaxed_by_DFT": {"cell_angstrom": [[-0.0, 5.369, 0.0], [-13.949, -2.684, 0.0], [0.0, 0.0, 27.647]], "elements": ["B", "B", "B", "B", "B", "B", "B", "B", "B", "B", "B", "B", "B", "B", "B", "B", "B", "B", "Nb", "Nb", "Nb", "Nb", "Nb", "Nb", "Nb", "Nb", "Nb", "B", "B", "B", "B", "B", "B", "B", "B", "B", "B", "B", "B", "B", "B", "B", "B", "B", "B", "Nb", "Nb", "Nb", "Nb", "Nb", "Nb", "Nb", "Nb", "Nb", "B", "B", "B", "B", "B", "B", "B", "B", "B", "B", "B", "B", "B", "B", "B", "B", "B", "B", "Nb", "Nb", "Nb", "Nb", "Nb", "Nb", "Nb", "Nb", "Nb", "Al", "Al", "Al", "Al", "Al", "Al", "Al", "Al", "Al", "Al", "Al", "Al", "Al", "Al", "Al", "Al", "Al", "Al", "Al", "Al", "Al", "Al", "Al", "Al", "Al", "Al", "Al", "Al", "Al", "Al", "Al", "Al", "Al", "Al", "Al", "Al", "Al", "Al", "Al", "Al"], "positions_angstrom": [[-12.399, 1.789, 5.5], [-9.299, 1.789, 5.5], [-10.849, -0.895, 5.5], [-6.2, 1.789, 5.5], [-7.75, -0.895, 5.5], [-3.1, 1.789, 5.5], [-4.65, 4.474, 5.5], [-0.0, 1.789, 5.5], [-1.55, 4.474, 5.5], [-10.849, 0.894, 5.5], [-7.749, 0.894, 5.5], [-9.299, 3.579, 5.5], [-4.65, 0.894, 5.5], [-6.199, 3.579, 5.5], [-1.55, 0.894, 5.5], [-3.1, 3.579, 5.5], [-12.399, -1.79, 5.5], [0.0, 3.579, 5.5], [-12.399, -0.0, 7.157], [-9.299, -0.0, 7.157], [-10.849, 2.684, 7.157], [-6.199, -0.0, 7.157], [-7.749, 2.684, 7.157], [-3.1, -0.0, 7.157], [-4.65, 2.684, 7.157], [0.0, 5.368, 7.157], [-1.55, 2.684, 7.157], [-12.399, 1.79, 8.788], [-9.299, 1.79, 8.788], [-10.849, -0.895, 8.788], [-6.199, 1.79, 8.788], [-7.749, -0.895, 8.788], [-3.1, 1.79, 8.788], [-4.65, -0.895, 8.788], [0.0, 1.79, 8.788], [-1.55, 4.474, 8.788], [-10.849, 0.895, 8.788], [-7.749, 0.895, 8.788], [-9.299, -1.79, 8.788], [-4.65, 0.895, 8.788], [-6.199, 3.579, 8.788], [-1.55, 0.895, 8.788], [-3.1, 3.579, 8.788], [-12.399, -1.79, 8.788], [0.0, 3.579, 8.788], [-12.399, -0.0, 10.432], [-9.299, -0.0, 10.434], [-10.849, 2.684, 10.432], [-6.199, -0.0, 10.434], [-7.749, 2.684, 10.429], [-3.1, 0.0, 10.433], [-4.65, 2.684, 10.427], [-0.0, -0.0, 10.434], [-1.55, 2.684, 10.428], [-12.409, 1.792, 12.112], [-9.306, 1.787, 12.114], [-10.839, -0.893, 12.115], [-6.202, 1.784, 12.113], [-7.742, -0.89, 12.112], [-3.097, 1.784, 12.114], [-4.65, -0.888, 12.11], [0.008, 1.787, 12.114], [-1.557, 4.479, 12.11], [-10.838, 0.894, 12.113], [-7.741, 0.891, 12.111], [-9.306, 3.583, 12.115], [-4.649, 0.89, 12.11], [-6.202, 3.587, 12.114], [-1.556, 0.891, 12.112], [-3.097, 3.586, 12.113], [-12.408, -1.79, 12.114], [-13.941, 0.898, 12.113], [-12.352, 0.002, 13.674], [-9.248, 0.002, 13.72], [-10.895, 2.684, 13.675], [-6.176, 0.002, 13.748], [-7.774, 2.685, 13.639], [-3.121, 0.001, 13.748], [-4.649, 2.686, 13.626], [-0.05, 5.369, 13.72], [-1.524, 2.686, 13.638], [-1.855, 6.696, 15.938], [-4.651, 6.691, 15.936], [-7.446, 6.694, 15.939], [-10.229, 6.708, 15.945], [-13.006, 6.726, 15.943], [-1.845, 9.421, 15.938], [-4.643, 9.424, 15.935], [-7.443, 4.049, 15.937], [-10.234, 4.039, 15.941], [-13.017, 4.025, 15.942], [-0.502, 5.375, 18.033], [-3.268, 5.376, 18.033], [-6.026, 5.377, 18.033], [-8.791, 5.376, 18.034], [-11.575, 5.377, 18.038], [-0.428, 8.061, 18.048], [-3.24, 8.061, 18.058], [-6.055, 8.062, 18.058], [-8.866, 8.06, 18.048], [-11.668, 8.061, 18.039], [-1.858, 6.713, 20.108], [-4.647, 6.713, 20.108], [-7.437, 6.713, 20.108], [-10.227, 6.713, 20.108], [-13.016, 6.713, 20.108], [-1.858, 9.398, 20.108], [-4.647, 9.398, 20.108], [-7.437, 4.029, 20.108], [-10.227, 4.029, 20.108], [-13.016, 4.029, 20.108], [-0.463, 5.371, 22.103], [-3.252, 5.371, 22.103], [-6.042, 5.371, 22.103], [-8.832, 5.371, 22.103], [-11.622, 5.371, 22.103], [-0.463, 8.056, 22.103], [-3.252, 8.056, 22.103], [-6.042, 8.056, 22.103], [-8.832, 8.056, 22.103], [-11.622, 8.056, 22.103]]}, "work_of_adhesion_is_capped": "The calculated work to part is larger than the metal's own work of cohesion, so the work of adhesion is the latter. The work to part is the interface's, and a margin of under about 0.1 J/m² doesn't settle which would break first.", "run_times": ["search of a film's placings with PET-MAD (121 atoms): 62 s on 16 vCPUs (AMD EPYC).", "r²SCAN+rVV10 relaxation of a slab, 5 runs (40 to 121 atoms): 28 to 180 s each on 16 vCPUs (AMD EPYC)."]}